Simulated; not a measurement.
{"formula": "C8H9N3O", "space_group": "P-1", "property": "refractive index and optical absorption", "method": {"name": "r²SCAN+rVV10 by independent particles, moved to HSE06's gap, without excitons, local fields, phonons or spin–orbit coupling", "program": "dft", "known_error": "In our tests on three crystals of molecules or rare-gas atoms the refractive index was 6 to 9% too high, partly because their relaxed cells are denser than the measured ones."}, "notes": ["Local fields, which are strong in a molecule or a molecular ion, would lower the index most along its bonds, and can halve the birefringence, though they hardly changed a carbonate's.", "The onsets rest on HSE06's gap, which is too narrow in such crystals, and leave out excitons, which lower a real edge and so take back much of that error, or reverse it. In our two tests, that gap lay 0.3 and 0.4 eV above the measured edge of absorption.", "Coordinates of k are in the reciprocal axes of the conventional cell.", "The remaining notes are on the crystal's structure and ground state.", "In a crystal of molecules, the gap in r²SCAN+rVV10 was typically 35 to 45% narrower than by G₀W₀ in our tests."], "values": {"refractive_index_at_long_wavelengths": 1.82, "electronic_permittivity": 3.36, "refractive_index_at_589_nm": 1.92, "refractive_index_at_589_nm_by_polarisation": {"nearly perpendicular to the bc plane": 1.55, "at 25° from b": 1.83, "at 13° from c": 2.36}, "birefringence_at_long_wavelengths": 0.599, "birefringence_at_589_nm": 0.808, "abbe_number": 8.0, "onset_of_direct_absorption_at_1_per_μm_eV": 3.05, "onset_above_band_gap_eV": 0.06, "onset_of_direct_absorption_at_10_per_μm_eV": 3.08, "direct_absorption_at_589_nm_per_μm": 0, "efficiency_of_an_ideal_solar_cell_0.5_μm_thick_by_direct_absorption_percent": 3.8}, "structure": {"cell": {"a": 6.552, "b": 7.086, "c": 8.64, "alpha": 76.69, "beta": 75.59, "gamma": 81.94}, "sites": [["C", "2i", 0.2009, 0.0562, 0.3087], ["C", "2i", 0.1999, 0.6487, 0.3577], ["C", "2i", 0.2208, 0.9721, 0.1797], ["C", "2i", 0.2431, 0.0851, 0.0169], ["C", "2i", 0.2457, 0.6798, 0.0653], ["C", "2i", 0.2699, 0.9965, 0.8895], ["C", "2i", 0.2957, 0.1128, 0.7295], ["C", "2i", 0.3021, 0.6977, 0.7747], ["H", "2i", 0.1951, 0.4992, 0.3499], ["H", "2i", 0.1879, 0.9752, 0.4322], ["H", "2i", 0.0531, 0.6977, 0.4356], ["H", "2i", 0.155, 0.6392, 0.7781], ["H", "2i", 0.2036, 0.2123, 0.2854], ["H", "2i", 0.2408, 0.2417, 0.9982], ["H", "2i", 0.4269, 0.5797, 0.7833], ["H", "2i", 0.3333, 0.659, 0.4089], ["H", "2i", 0.3494, 0.8014, 0.6609], ["O", "2i", 0.2409, 0.5035, 0.0835], ["N", "2i", 0.2238, 0.77, 0.1946], ["N", "2i", 0.2749, 0.7959, 0.9105], ["N", "2i", 0.3162, 0.2165, 0.6028]], "relaxed_in": "r²SCAN+rVV10", "starting_structure": "a measured one from the Crystallography Open Database"}, "ground_state": {"method": "r²SCAN+rVV10", "program": "dft", "energy_above_hull_meV_per_atom": 243, "magnetic_order": "none"}, "notes_on_the_results": {"notes": ["Every transition is moved up by 0.77 eV, which makes the least direct gap 3.05 eV, as in HSE06. The band gap in HSE06 is 2.99 eV, and without phonons nothing is absorbed between the two.", "The transition across r²SCAN+rVV10's least direct gap, at the zone-boundary point k = (0.5, 0.5, 0.5), is weak: its Kane energy 2|p|²/m is 0.68 eV, as a mean over polarisations. The first transition at that point whose mean Kane energy is 1 eV or more lies 2.14 eV higher. But absorption is strong just above that gap, so the transition across the least direct gap doesn't describe the edge.", "Some polarisation reaches 1 per μm at 3.05 eV, but from 3.80 to 4.29 eV none does, and only at 5.11 eV do they all. The first polarisation lies at 15° from c and the last at 29° from b, 90° apart. In between, the strongest absorption falls back to 0.00 per μm, at 3.89 eV.", "Up to 10 eV, the mean ε₂, smoothed by 0.1 eV, has 5 peaks, of which the lowest in energy and the most prominent are 3.4 at 3.2 eV, 3.6 at 3.5 eV, 5.4 at 6.2 eV and 2.7 at 8.9 eV.", "The mean indices, the absorption, its onsets and the efficiency are from n and k averaged over the three principal polarisations, whose permittivities are the eigenvalues of the complex tensor. The electronic permittivity is the mean of those eigenvalues in the static limit, and so needn't be the mean index squared.", "Sunlight (AM1.5G) offers 1.9 mA/cm² above the band gap of 2.99 eV, of which a film 500 nm thick on a mirror, with no reflection at its front, absorbs 1.5 by direct transitions. With only the radiative loss of a perfect absorber with that gap, a film's efficiency would be 3.8%.", "At photon energies where a polarisation has a negative ε₁ and an ε₂ under 0.05, it reflects light and hardly absorbs it, so its k counts as zero in the absorption, the onsets and the efficiency.", "The remaining notes are on the crystal's structure and ground state.", "Its volume ends 6% smaller than in the measured structure from which it began. The calculation leaves out thermal and zero-point expansion."]}, "run_times": {"this_property": ["HSE06 single point with band energies (42 atoms, 32 k-points, bands at 4 k-points): 18 s on 32 vCPUs (AMD EPYC).", "r²SCAN+rVV10 single point with independent-particle optics (42 atoms, 48 k-points, 158 bands, k·p interpolation between the k-points): 28 s on 16 vCPUs (AMD EPYC).", "r²SCAN+rVV10 single point with independent-particle optics (42 atoms, 48 k-points, 1 k-point for the optics, 54 empty bands): 17 s on 16 vCPUs (AMD EPYC).", "Together these used 22 vCPU-minutes."]}}